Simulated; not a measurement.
{"formula": "Ca6Au5", "space_group": "Immm", "property": "orbital make-up of the electronic states", "method": {"name": "r²SCAN, with Löwdin's projections of the states", "program": "our DFT code", "known_error": "In our tests on 61 crystals, our DFT code and VASP agreed within 0.05 eV on a centre and 1 point on a share nine times in ten, but another choice of orbitals often changes a share by 10 to 60% of itself, and typically moves a centre by 0.1 eV, or by 0.3 for an early metal's d and 0.7 for a metal's p."}, "notes": ["Our DFT code projects the states on free atoms' orbitals, made orthogonal by Löwdin's method, and our own script averages over energy, so counts and shares are approximate.", "A shell's centre is the mean energy of the middle 80% of its filled states, over all its element's atoms, and its marks are the means around their 10% and 90% points. Its count includes its share of the bonds, so a formally empty shell has one too.", "Energies are from the Fermi level, and states are counted down to −12 eV. A shell may have gaps between its marks, so its centre is a mean and needn't be a level. Weight in a distant band can pull a mark far out, and the centre too.", "Densities of states are of both spins, and are converged to about 5%, except beside narrow peaks and in dips. Those at the Fermi level are averaged over about 0.1 eV, so beside a steep edge they take in its tail.", "The empty d shell of Ca is projected on for the shares, and not for the counts.", "The d shell of Ca is wide enough to take in part of the neighbours' states, so its weight at the Fermi level can be too high.", "These states are calculated without spin–orbit coupling, which would split Au 5d."], "caution": "Some of these results are doubtful; see the notes after them.", "values": {"filled_shells": {"Au 5d": {"electrons_per_atom": 9.9, "centre_eV": -4.8, "lower_mark_eV": -5.3, "upper_mark_eV": -4.2}}, "states_at_the_fermi_level_per_eV_per_atom": 0.73, "mean_states_per_eV_per_atom_in_ranges_from_the_fermi_level": {"−1.5 to 0 eV": 0.38, "−0.3 to 0 eV": 0.6, "0 to 0.3 eV": 0.69, "0 to 1.5 eV": 0.62}, "shares_at_the_fermi_level_percent": {"Ca 3d": 53, "Au 5d": 3, "the rest": 44}, "states_at_the_fermi_level_per_eV_per_atom_of_its_element": {"Ca 3d": 0.72, "Au 5d": 0.046}}, "structure": {"cell": {"a": 5.094, "b": 7.21, "c": 15.279}, "sites": [["Ca", "4g", 0, 0.2464, 0], ["Ca", "8l", 0, 0.2519, 0.3324], ["Au", "2b", 0, 0.5, 0.5], ["Au", "4i", 0, 0, 0.1675], ["Au", "4j", 0.5, 0, 0.3359]], "relaxed_in": "r²SCAN", "starting_structure": "a calculated one from the Alexandria database"}, "ground_state": {"method": "r²SCAN", "program": "our DFT code", "energy_above_hull_meV_per_atom": 52, "magnetic_order": "none"}, "notes_on_the_results": {"notes": ["Within 1.5 eV of the Fermi level the density of states, per eV and atom and averaged over about 0.1 eV, is highest (0.74) at +0.50 eV. Within 1.5 eV of the Fermi level it is lowest (0.20) at the lower end of that range.", "The rest of the states lies in shells that aren't named, such as most elements' outer s, or in no orbital, as between the atoms. At the Fermi level it is so large that the named shells are a poor description. Most metals' empty p shells aren't projected on, so their neighbours' counts and shares take in part of that weight."]}, "run_times": {"this_property": ["Our DFT code, r²SCAN single point with density of states, 2 runs (11 atoms, 8×8×8 k-mesh, 14×14×14 k-mesh for the density of states): 62 to 74 s each on 16 vCPUs (AMD EPYC).", "Of these, the runs added for the analysis of the shells (methods run: r²SCAN) used 17 vCPU-minutes.", "Of these, the runs added for the analysis of the Fermi level (methods run: r²SCAN) used 20 vCPU-minutes.", "A calculation may also rest on runs that weren't added for it."]}}